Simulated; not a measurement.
{"material": "rutile TiO₂ with 1 Ga for Ti and 1 Sb for Ti in 8 formula units, in the lowest arrangement found, stress-free", "wanted": "its energy against competing phases", "series": ["rutile TiO₂ with 1 M for Ti and 1 Sb for Ti in 8 formula units, in the lowest arrangement found, stress-free: M changes", "rutile TiO₂ with 1 Ga for Ti in 8 formula units, made neutral, in the lowest arrangement found, stress-free: what makes it neutral changes", "rutile TiO₂ with 1 Ga for Ti and 1 M for Ti in 8 formula units, in the lowest arrangement found, stress-free: M changes", "rutile TiO₂ with n times 1 Ga for Ti and 1 Sb for Ti, in the lowest arrangement found, stress-free: the share changes"], "method": "Plane-wave PAW DFT in VASP 6.6.1 (a patched build, r10), at 0 K and without spin, in a neutral periodic cell, Ti₆GaSbO₁₆. It has a cutoff of 600 eV, mostly the GW potentials, a correction for Pulay stress, and 16 k-points, moved a quarter of a step off Γ. The learned potential PET-MAD relaxed all 4 distinct arrangements of the added and missing atoms. It then searched for distortions from 37 shaken starts, and PBEsol relaxed its lowest 3 minima and went on from the lowest. Each functional relaxed the atoms and the lattice itself, and went on downhill wherever a vibration at Γ was unstable, alone or with a strain, whose stiffness was taken from the learned potential. So only distortions with this cell's period were tried. Each other phase has its own search and relaxations, in a cell and on a k-mesh of its own. The α-PbO₂-type cell had no test of its vibrations in DFT. HSE06's energies are for the r²SCAN+rVV10 structures, as PBEsol's on a fine k-mesh plus the hybrid's change from it on a coarse one.", "definitions": "A formula unit is that of the undoped host, TiO₂, with its share of any added or missing atoms. Energies have no zero-point or thermal part, and no surfaces. A cell's framework is the bonds of the cations on Ti's sites, up to 1.3 times each one's mean length. The cell counts as its phase while it keeps most of the ideal framework's bonds, gains few others, and keeps roughly its shape, so it may be tilted, distorted, or rebuilt around a dopant. Coordinations are Hoppe's effective ones.", "known_errors": ["Against measurements, where the first method is judged by marks that were set beforehand.", "The enthalpy from undoped rutile to anatase, brookite and α-PbO₂-type TiO₂, in r²SCAN+rVV10, PBEsol, the LDA and HSE06: 3 changes are off by 169%, 287%, 240% and 305% of their mean size (mark 50%); the sign is right in 0, 0, 0 and 0 of 3 (mark 100%). That misses.", "Every method here puts undoped anatase, brookite and α-PbO₂-type TiO₂ below rutile, though all three are measured to lie above it.", "In four cases, finer k-meshes moved these energies by up to 1.5 meV per formula unit (6% of that difference), and HSE06's by up to 4 meV (1% of that one).", "A doped cell is one arrangement, and not an average over them. So the arrangement, and the cell's shape, can decide the sign of a change, and of a trend with the share.", "The learned potential slightly favours polar forms. Of the first 135 cells that were searched again from another seed, two ended lower, by 1 and 4 meV per formula unit. "], "the anatase phase's energy over the rutile one's, in meV per formula unit": {"r²SCAN+rVV10": 71.8, "PBEsol": 5.9, "LDA": 37.4, "HSE06": -15.3, "methods_agree_on_the_sign": "no"}, "the α-PbO₂-type phase's energy over the rutile one's, in meV per formula unit": {"r²SCAN+rVV10": -15.6, "PBEsol": -12.7, "LDA": -22.1, "HSE06": 5.3, "methods_agree_on_the_sign": "no"}, "changes": {"from": "rutile TiO₂, stress-free", "the anatase phase's energy over the rutile one's, in meV per formula unit": {"r²SCAN+rVV10": 76.1, "PBEsol": 68.7, "LDA": 72.0, "HSE06": 76.0, "methods_agree_on_the_sign": "yes"}, "the α-PbO₂-type phase's energy over the rutile one's, in meV per formula unit": {"r²SCAN+rVV10": 11.0, "PBEsol": 9.7, "LDA": 6.4, "HSE06": 11.5, "methods_agree_on_the_sign": "yes"}}, "each_phase_in_r²SCAN+rVV10": {"rutile": {"space_group": "Imm2", "a_b_c_A": [4.594, 4.594, 2.975], "volume_per_formula_unit_A3": 31.4, "mean_bond_A_and_coordination": {"Ti": [1.952, 5.9], "Sb": [1.978, 6.0], "Ga": [1.981, 6.0]}, "framework's_bonds": {"ideal": 48, "lost": 0, "new": 0}, "largest_shift_from_an_ideal_site_A": 0.13, "HSE06_gap_eV": 3.45}, "anatase": {"space_group": "P-42m", "a_b_c_A": [3.779, 3.779, 9.696], "volume_per_formula_unit_A3": 34.61, "mean_bond_A_and_coordination": {"Ti": [1.948, 5.9], "Ga": [1.96, 5.9], "Sb": [1.975, 6.0]}, "framework's_bonds": {"ideal": 48, "lost": 0, "new": 0}, "largest_shift_from_an_ideal_site_A": 0.07, "HSE06_gap_eV": 3.83}, "α-PbO₂-type": {"space_group": "C2", "a_b_c_A": [4.538, 5.517, 4.917], "volume_per_formula_unit_A3": 30.78, "mean_bond_A_and_coordination": {"Ga": [1.978, 5.7], "Ti": [1.945, 5.6], "Sb": [1.979, 6.0]}, "framework's_bonds": {"ideal": 48, "lost": 0, "new": 0}, "largest_shift_from_an_ideal_site_A": 0.08, "HSE06_gap_eV": 3.88}}, "run_times": ["a search with the learned potential PET-MAD, 3 runs (24 atoms): 69 to 85 s each on 16 vCPUs (Intel Xeon).", "PBEsol relaxation in VASP, 14 runs (24 atoms): 66 to 431 s each on 16 vCPUs (AMD EPYC, Intel Xeon).", "PBEsol forces on displaced atoms in VASP, 6 runs (24 atoms): 510 to 1,411 s each on 16 vCPUs (AMD EPYC, Intel Xeon).", "r²SCAN+rVV10 relaxation in VASP, 4 runs (24 atoms): 572 to 1,692 s each on 16 vCPUs (AMD EPYC, Intel Xeon).", "PBEsol permittivity and Born charges by perturbation theory in VASP, 3 runs (24 atoms): 1,256 to 1,495 s each on 16 vCPUs (AMD EPYC, Intel Xeon).", "r²SCAN+rVV10 forces on displaced atoms in VASP, 5 runs (24 atoms): 653 to 1,897 s each on 16 vCPUs (AMD EPYC).", "r²SCAN+rVV10 forces on a crystal that slides across the grid in VASP, 2 runs (24 atoms): 361 to 463 s each on 16 vCPUs (AMD EPYC).", "r²SCAN+rVV10 relaxation under constant forces in VASP, 2 runs (24 atoms): 974 to 1,612 s each on 16 vCPUs (AMD EPYC).", "r²SCAN+rVV10 levels on a fine mesh in VASP (24 atoms): 493 s on 16 vCPUs (Intel Xeon).", "PBEsol relaxation under constant forces in VASP (24 atoms): 593 s on 16 vCPUs (AMD EPYC).", "PBEsol levels on a fine mesh in VASP, 4 runs (24 atoms): 271 to 558 s each on 16 vCPUs (AMD EPYC).", "LDA relaxation in VASP, 3 runs (24 atoms): 96 to 312 s each on 16 vCPUs (AMD EPYC, Intel Xeon).", "LDA forces on displaced atoms in VASP, 2 runs (24 atoms): 483 to 876 s each on 16 vCPUs (AMD EPYC).", "LDA permittivity and Born charges by perturbation theory in VASP (24 atoms): 1,619 s on 16 vCPUs (AMD EPYC).", "LDA relaxation under constant forces in VASP (24 atoms): 352 s on 16 vCPUs (AMD EPYC).", "LDA levels on a fine mesh in VASP (24 atoms): 365 s on 16 vCPUs (AMD EPYC).", "HSE06 single point in VASP, 3 runs (24 atoms): 584 to 996 s each on 32 vCPUs (AMD EPYC, Intel Xeon).", "dielectric-dependent hybrid single point in VASP (24 atoms): 897 s on 32 vCPUs (AMD EPYC).", "a search with the learned potential PET-MAD (24 atoms): 100 s on 32 vCPUs (AMD EPYC)."]}